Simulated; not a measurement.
{"formula": "MnRhBi3", "space_group": "Cmmm", "property": "magnetic moments under pressure", "method": {"name": "r²SCAN+rVV10, from cells of slightly less and more volume with the shape and atoms relaxed, at 0 K", "program": "dft", "known_error": "In our tests of r²SCAN on three strongly magnetic metals, the net moment's fall with pressure was within 12% of the measured one in two of them, but three times too small in YFe₂, and in 29 crystals whose d ln m/d ln V was 1 or more, another meta-GGA found no magnetic order in half, and typically differed by a factor of two in the rest."}, "notes": ["Its molecules, chains or layers are only weakly bound to one another, so the modulus, and any slope per GPa, is rough.", "The values leave out spin–orbit coupling.", "The remaining notes are on the crystal's structure and ground state.", "r²SCAN+rVV10 can give a metal moments that are too large, or that the real one lacks, and can choose the wrong order."], "caution": "The crystal's structure or ground state is in some doubt; see the notes after the results.", "values": {"log_moment_slope_with_log_volume": 0.2, "hydrostatic_bulk_modulus_GPa": 39.8}, "structure": {"cell": {"a": 8.857, "b": 13.764, "c": 4.106}, "sites": [["Mn", "2a", 0, 0, 0], ["Mn", "2c", 0.5, 0, 0.5], ["Rh", "4g", 0.3011, 0, 0], ["Bi", "4i", 0, 0.3412, 0], ["Bi", "8q", 0.1918, 0.1219, 0.5]], "relaxed_in": "r²SCAN+rVV10", "starting_structure": "a calculated one from the Open Quantum Materials Database"}, "ground_state": {"method": "r²SCAN+rVV10", "program": "dft", "energy_above_hull_meV_per_atom": 22, "magnetic_order": "antiferromagnetic"}, "notes_on_the_results": {"notes": ["With 2% less and more volume (steps of 0.02 in ln V), and the shape and atoms relaxed, in the same magnetic order, the pressure changes by +0.87 and −0.72 GPa, which is a bulk modulus of 39.8 GPa. Each 1% of volume changes a by −0.01%, b by 0.72% and c by 0.29%.", "The integral of the spin density's size, which is 0.96 μB per atom, changes by −0.43% when squeezed and by +0.37% when stretched, so d ln m/d ln V is 0.20.", "The remaining notes are on the crystal's structure and ground state.", "In its magnetic order, a distortion shifts atoms by up to 0.03 Å, which is averaged out in the structure that is given."]}, "run_times": {"this_property": ["r²SCAN+rVV10 relaxation in a fixed cell, 6 runs (20 atoms, 180 k-points, spin-polarised): from 87 s (3 steps) to 2.3 min (4 steps) on 16 vCPUs (AMD EPYC), summing to 11 min."]}}